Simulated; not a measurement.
{"formula": "CuAuS4", "space_group": "P2_1/m", "property": "spin–orbit splittings at the band edges", "method": {"name": "r²SCAN with spin–orbit coupling", "program": "dft", "known_error": "In our tests on 11 semiconductors with no atom heavier than tellurium, r²SCAN's split-off energies were typically 5% under the measured ones (in Carrier and Wei, arXiv:cond-mat/0403409), while its gaps are usually too narrow, and its spin splittings have had only one test against measurement (Sakano et al., arXiv:1205.3005)."}, "notes": ["The bands, and so the gap, were made self-consistent with spin–orbit coupling, with no atom moved.", "The crystal has an inversion, which with time reversal keeps every level twofold, so no band's spins are split.", "Coordinates of k are in the reciprocal axes of the conventional cell.", "The remaining notes are on the crystal's structure and ground state.", "r²SCAN puts Cu's and Ag's filled d levels too high, so such a compound's gap is typically 0.6 to 1.1 eV too narrow, and can close."], "structure": {"cell": {"a": 4.468, "b": 6.904, "c": 7.633, "beta": 94.31}, "sites": [["Cu", "2e", 0.4537, 0.25, 0.3418], ["Au", "2a", 0, 0, 0], ["S", "2e", 0.5873, 0.25, 0.6403], ["S", "2e", 0.6706, 0.25, 0.0782], ["S", "4f", 0.1287, 0.512, 0.3081]], "relaxed_in": "r²SCAN", "starting_structure": "a calculated one from the Open Quantum Materials Database"}, "values": {"r²SCAN_gap_without_the_coupling_eV": 0.61, "r²SCAN_gap_with_the_coupling_eV": 0.63, "valence_top_at": "near k = (0.48, 0, 0.25)", "conduction_bottom_at": "near k = (0, 0.08, 0)", "valence_spin_splitting_meV": 0, "valence_spin_splitting_coefficient_α_eV_Å": 0, "conduction_spin_splitting_meV": 0, "conduction_spin_splitting_coefficient_α_eV_Å": 0}, "ground_state": {"method": "r²SCAN", "program": "dft", "energy_above_hull_meV_per_atom": 37, "magnetic_order": "none"}, "notes_on_the_results": {"notes": ["Without the coupling, neither edge is a threefold level that lies clear of the other bands, so no split-off energy is given."]}, "run_times": {"this_property": ["r²SCAN+SOC single point with band energies (12 atoms, 60 k-points, with a search for the band edges over many further k-points): 15 s on 16 vCPUs (AMD EPYC)."]}}